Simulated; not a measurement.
{"formula": "ThTe3", "space_group": "P2_1/m", "property": "Seebeck coefficient against doping and temperature", "of": {"carriers": "holes"}, "method": {"name": "Boltzmann equation at a constant relaxation time, on HSE06's bands with spin–orbit coupling, as our own script fitted them to its levels and r²SCAN's", "program": "The DFT code and BoltzTraP2 26.3.1", "known_error": "In our tests on 16 doped crystals with gaps under 1 eV in r²SCAN, it missed 66 measured coefficients by 20 μV/K in the median, and nine in ten by under 70."}, "notes": ["BoltzTraP2 interpolated the bands from 677 k-points that symmetry leaves distinct, and misses further points near the edges by about 2 meV.", "Each mass is that of one parabolic band with as many holes and the same conductivity or Seebeck coefficient. Those are of the holes alone, and count the undoped crystal's own among them.", "The values without an axis are for grains of all orientations side by side. In so low a symmetry the axes are the conductivity's principal ones, which are found anew at each doping and temperature.", "While one sign of carrier conducts, the coefficient depends on how the relaxation time changes with energy, and not on its length. The second set of values has scattering in proportion to the density of states, which in doped crystals missed measurements by more, nearly always falling short, and sometimes had the wrong sign.", "The highest power factor is sought among the dopings of 10¹⁷ to 10²¹ per cm³ that give the coefficient the carriers' own sign, and leave the Fermi level within 0.5 eV of the gap.", "Doping only moves the Fermi level in the static crystal's bands, which is crude at 10²¹ per cm³. Phonon drag and polarons are left out, and whether the crystal can be so doped or so heated isn't calculated.", "The remaining notes are on the crystal's structure and ground state.", "Without spin–orbit coupling, a narrow gap in r²SCAN+rVV10 of a compound of Sb, Te, Hg or Tl can be too wide as well as too narrow.", "With spin–orbit coupling a gap in r²SCAN+rVV10 is usually too narrow, so it needn't be nearer the real one than the gap without."], "caution": "Some of these results are doubtful; see the notes after them.", "values": {"net_doping_per_cm3": [1e+18, 1e+19, 1e+20, 1e+21], "seebeck_coefficient_microvolt_per_K": {"300 K": [494, 299, 127, 28], "600 K": [574, 395, 206, 78], "900 K": [-247, 359, 270, 121]}, "seebeck_coefficient_with_scattering_by_density_of_states_microvolt_per_K": {"300 K": [428, 235, 71, -44], "600 K": [507, 325, 136, -7], "900 K": [-234, 293, 190, 32]}, "seebeck_coefficient_by_axis_microvolt_per_K": {"best conducting": {"300 K": [500, 305, 135, 44], "600 K": [606, 410, 222, 95], "900 K": [-574, 478, 290, 136]}, "second": {"300 K": [489, 294, 122, -17], "600 K": [571, 377, 185, 24], "900 K": [562, 354, 234, 67]}, "third": {"300 K": [488, 292, 114, 33], "600 K": [470, 381, 194, 88], "900 K": [441, 53, 263, 136]}}, "conductivity_over_relaxation_time_1e18_per_ohm_m_s": {"300 K": [0.045, 0.44, 4.0, 16], "600 K": [0.033, 0.32, 2.9, 15], "900 K": [0.15, 0.25, 2.1, 14]}, "conductivity_over_relaxation_time_by_axis_1e18_per_ohm_m_s": {"best conducting": {"300 K": [0.065, 0.64, 6.0, 30], "600 K": [0.05, 0.5, 4.6, 29], "900 K": [0.31, 0.39, 3.6, 27]}, "second": {"300 K": [0.048, 0.48, 4.2, 11], "600 K": [0.032, 0.32, 2.8, 10], "900 K": [0.085, 0.21, 1.8, 8.9]}, "third": {"300 K": [0.021, 0.21, 1.8, 5.2], "600 K": [0.015, 0.14, 1.2, 5.5], "900 K": [0.046, 0.15, 0.87, 5.5]}}, "undoped_seebeck_coefficient_microvolt_per_K": {"600 K": -410, "900 K": -373}, "undoped_seebeck_coefficient_with_scattering_by_density_of_states_microvolt_per_K": {"600 K": -338, "900 K": -348}, "undoped_seebeck_coefficient_by_axis_microvolt_per_K": {"best conducting": {"600 K": -768, "900 K": -586}, "second": {"600 K": 728, "900 K": 547}, "third": {"600 K": 525, "900 K": 386}}, "undoped_conductivity_over_relaxation_time_1e18_per_ohm_m_s": {"600 K": 0.0076, "900 K": 0.17}, "undoped_conductivity_over_relaxation_time_by_axis_1e18_per_ohm_m_s": {"best conducting": {"600 K": 0.017, "900 K": 0.41}, "second": {"600 K": 0.0034, "900 K": 0.064}, "third": {"600 K": 0.0024, "900 K": 0.037}}, "undoped_carriers_of_each_sign_per_cm3": {"600 K": 6.2e+16, "900 K": 1.6e+18}, "fermi_level_below_the_valence_band_top_eV": {"300 K": [-0.08, -0.02, 0.06, 0.22], "600 K": [-0.24, -0.12, 0.02, 0.2], "900 K": [-0.36, -0.24, -0.06, 0.17]}, "conductivity_mass_in_electron_masses": {"300 K": [0.63, 0.64, 0.71, 1.8], "600 K": [0.88, 0.89, 0.98, 1.9], "900 K": [1.3, 1.3, 1.3, 2.1]}, "seebeck_mass_in_electron_masses": {"300 K": [1.0, 1.0, 1.0, 0.93], "600 K": [1.1, 1.1, 1.1, 1.3], "900 K": [1.2, 1.2, 1.3, 1.5]}, "highest_power_factor_over_relaxation_time_1e10_W_per_m_K2_s": {"300 K": 6.5, "600 K": 13, "900 K": 20}, "doping_at_that_power_factor_per_cm3": {"300 K": 7e+19, "600 K": 2e+20, "900 K": 5e+20}, "seebeck_coefficient_at_that_power_factor_microvolt_per_K": {"300 K": 147, "600 K": 170, "900 K": 156}, "gap_of_these_bands_eV": 0.76}, "structure": {"cell": {"a": 6.216, "b": 4.414, "c": 10.506, "beta": 97.71}, "sites": [["Th", "2e", 0.2148, 0.25, 0.341], ["Te", "2e", 0.0549, 0.25, 0.8314], ["Te", "2e", 0.6137, 0.25, 0.8437], ["Te", "2e", 0.7351, 0.25, 0.4367]], "relaxed_in": "r²SCAN+rVV10", "starting_structure": "a calculated one from the Materials Project"}, "ground_state": {"method": "r²SCAN+rVV10", "program": "dft", "energy_above_hull_meV_per_atom": 0, "magnetic_order": "none"}, "notes_on_the_results": {"notes": ["The bands are r²SCAN's, corrected by a fit to HSE06's own levels at 50 k-points. Near the edges the fit misses a point that is left out of it by about 16 meV, on average.", "The bands have a gap of 0.76 eV, against a gap of 0.53 eV in r²SCAN with spin–orbit coupling. HSE06 was made self-consistent on a thin k-mesh, which can widen a narrow gap by about 0.05 eV. HSE06 places f bands only roughly, so these results would be unreliable if the narrow f bands of Th lay near a band edge, which this calculation doesn't tell.", "Within 0.3 eV of their top, the valence bands have maxima at a point near k = (0.23, 0, −0.06) (2 valleys) and at a point near k = (0.2, 0, 0.14) (2 valleys, 0.23 eV lower). Here k is in the reciprocal axes of the conventional cell. Near the valence band's top the fit misses one of HSE06's own levels by 69 meV, so a valley there may be only the fit's, and the holes' masses and coefficients may be well off. Valleys with a barrier of under 15 meV between them count as one.", "The undoped crystal's own electrons and holes change the coefficient by 10 μV/K or more up to 10¹⁸ per cm³ at 600 K and up to 10¹⁹ at 900 K, and the second set's often at heavier doping and lower temperature too. Those values, of which some even have their sign reversed, hang on the gap, and on giving electrons and holes the same relaxation time.", "The undoped values hang on the gap, and the coefficient above all on the assumption that electrons and holes have the same relaxation time. At 600 K they hold only for a perfect crystal, since a real one's defects can outnumber so few carriers. At 300 K the gap is too wide for the sums to give them."]}, "run_times": {"this_property": ["r²SCAN single point, 2 runs (8 atoms): 9 s (36 k-points) and 17 s (144 k-points) on 4 vCPUs (AMD EPYC).", "r²SCAN single point with band energies (8 atoms, 80 k-points, bands at 150 k-points): 17 s on 16 vCPUs (AMD EPYC).", "r²SCAN single point with band energies (8 atoms, 80 k-points, bands at 56 k-points): 18 s on 4 vCPUs (AMD EPYC).", "r²SCAN+SOC single point with band energies, 12 runs (8 atoms, 72 k-points): from 13 s (bands at 4 k-points) to 41 s (bands at 87 k-points) on 16 vCPUs (AMD EPYC), summing to 5.8 min.", "Gaussian-process model of a hybrid's correction to the bands, 4 runs: 3 to 4 s each on 4 vCPUs (AMD EPYC), summing to 13 s.", "HSE06+SOC single point with band energies, 3 runs (8 atoms, 18 k-points, light settings): from 94 s (bands at 12 k-points) to 2.3 min (bands at 18 k-points) on 16 vCPUs (AMD EPYC), summing to 5.7 min.", "BoltzTraP2, band interpolation and Boltzmann transport (8 atoms, 8 bands, 677 irreducible k-points): 23 s on 4 vCPUs (AMD EPYC).", "BoltzTraP2, band interpolation and search for valleys (8 atoms, 8 bands, 677 irreducible k-points): 21 s on 4 vCPUs (AMD EPYC).", "Together these used 3.2 vCPU-hours."]}}